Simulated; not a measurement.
{"film": "amorphous In–Ga–Zn oxide (In:Ga:Zn = 1:1:4)", "defect": "one H in an oxygen vacancy", "method": "Plane-wave PAW DFT in VASP 6.6.1, with the potentials In_d, Ga_d_GW, Zn, O and H, at 450 eV, in a periodic amorphous cell of about 72 metal atoms, made self-consistent at the one k-point (¼, ¼, ¼). Each run begins with a rough one in PBEsol, which in a charged cell gives a BRMIX warning, as it starts from neutral atoms. Every run is a single point at a structure that r²SCAN relaxed in our DFT code, in a cell that a learned potential had quenched. A defect's structure is a minimum from a search about one site. It needn't be the lowest there, nor its charge the stable one. The cell has one defect for about 100 O, and a uniform background cancels any charge. Its O are matched to the perfect film's by the least movement, which also names any vacant site, and a distance from the defect is from the nearest of that site and its H. r²SCAN and LAK are meta-GGAs, and HSE06 is a screened hybrid. A quadrupole coupling, as NMR sees it, is C_Q = eQV_zz/h, where V_zz is the largest principal value in size of the electric field gradient at the nucleus, with the atoms at rest and no spin. η is that tensor's asymmetry, from 0 to 1, and near 1 the sign of C_Q means little. Q is 2.85783 for ²H, −25.58 for ¹⁷O, 772 for ¹¹⁵In, 107 for ⁷¹Ga and 122 for ⁶⁷Zn, in mb (Pyykkö, Mol. Phys. 116, 1328, 2018), the last good to 8%. The cores are frozen, so their polarisation is left out. The atoms described are any H, any hydroxyl's O, the nearest metal to any H on metal and, where electrons are trapped, the nearby metal or pair of metals whose spheres gain most s electrons in r²SCAN. Beside an H, those must also match the metals that hold the electrons in our DFT code. If that leaves no O or no metal, the most changed one is added, which is that within 4 Å whose 1s level the defect moves most, up or down. In, Ga and Zn count as bonded to O within 2.65, 2.35 and 2.5 Å, and to H within 2.45, 2.2 and 2.25, and H to O within 1.3.", "film's_making": "The film is modelled by 6 cubic, periodic and stoichiometric cells of 156 atoms, with no surface and no hydrogen of their own. A learned potential cooled each from a melt, at 10 K/ps from 1,900 to 700 K, at no pressure. 2 more of this film's cells were dropped for beginning to crystallise. r²SCAN relaxed the cells to zero pressure, though a cube keeps a shear stress of about 1 GPa, and aged them: it put a vacancy (neutral, and +2) or a proton at each O, or a hydride beside each metal atom, relaxed, undid that and relaxed again, and kept any form that was over 0.04 eV lower with no O–O or metal–metal bond. A wider search can still find lower ones. A sputtered or ALD film isn't made so, and its structure may differ.", "known_errors": "Against PySCF's r²SCAN with all electrons in 11 small molecules, the gradients at In, Ga and Zn were on average 10 to 12% too small with the usual potentials, and 2 to 4% with semicore ones, which free the next s and p shells. With either they were about 4% too small at O, and 3% too large at H. In four cells of amorphous InGaZnO₄, semicore potentials raised In's by 10%, Ga's by 9% and Zn's by 4%. No value here is corrected for that. In five defects' cells with the usual potentials, a cutoff of 600 eV or four k-points moved an element's in r²SCAN by under 1% on average. No larger cell was tried, and no second code has repeated a film.", "lab_check": "Against seven measured couplings of Zn, Ga and O in crystalline oxides and hydroxides, r²SCAN's median miss was 20%, which misses our bar of 15%, LAK's 20% and HSE06's 18%. r²SCAN's were 20 to 26% too small at three Ga, 43% at the one Zn, and up to 17% too large at three O. With semicore potentials, which we tried afterwards, its median miss was 18%. We found none at In or H, or in a film.", "series": "Quadrupole couplings: single H atoms in oxygen vacancies in amorphous In–Ga–Zn oxide (In:Ga:Zn = 1:1:4)", "cell": {"name": "cell 2, site 110", "atoms_with_no_defect": "In12 Ga12 Zn48 O84", "side_Å": 12.43, "film's_density_g/cm³": 5.7}, "charge": "−1", "hydrogen_is": "H on metal", "metals_about_the_vacant_site_in_the_perfect_film": "Zn4", "atoms_within_4_Å_of_the_defect_or_described_below,_by_their_numbers_in_this_cell,_xyz_in_Å": "the vacant site: 0.14 -1.79 2.25; H 155: 0.00 0.00 0.00; Zn 58: 1.11 -2.01 2.64; Zn 60: -1.33 -2.38 2.26; Zn 27: -0.18 -1.63 0.09; Zn 34: 1.20 0.92 0.80; O 115: -0.98 1.87 1.47; O 85: 2.01 -1.22 4.17; O 117: -2.32 -0.72 3.03; O 147: 2.72 -2.62 1.49; O 90: 2.80 -0.02 -0.32; Zn 68: -2.39 1.62 0.20; O 101: -1.89 -2.49 0.29; O 148: 0.94 -2.61 -1.11; O 72: 1.73 2.49 -0.25; Zn 66: -1.30 0.92 3.06; Zn 35: 2.53 -1.91 -0.34; O 95: -2.13 -3.98 3.09; Zn 59: 0.49 -0.77 5.37; O 87: -1.68 2.67 -1.35; O 76: 2.00 1.43 2.48; O 75: -0.91 -1.13 -3.21; Zn 37: 2.77 0.85 -2.07; Zn 62: -0.93 -4.34 4.56; Zn 25: 2.39 -4.57 1.67; O 142: -0.20 0.96 4.63; In 9: 0.39 3.16 -1.79; O 128: 0.87 -3.89 5.18; Zn 26: 0.18 0.36 -3.67; O 111: 0.74 -5.44 1.80; O 109: 1.36 1.74 -3.08; Zn 38: 0.19 -2.65 -2.84; Zn 28: 3.31 0.29 3.21; O 120: -1.22 -1.66 5.92", "about_this_form": ["Its H is bonded as at charge +1, and metals nearby trap the two further electrons. Except in Ga-rich films with no In, such forms nearly always lie over their site's form at +1 in HSE06, even with the Fermi level at the conduction edge.", "The film doesn't go back once this defect is undone, so its changes include a lasting rearrangement."], "nuclei": [{"nucleus": "²H of atom 155", "is": "an H on metal", "neighbours_(and_how_many_O_each_metal_has)": "Zn at 1.64 Å (2 O), Zn at 1.71 Å (4 O); nearest O at 2.57 and 2.82 Å", "C_Q_MHz": {"r²SCAN": 0.066, "LAK": 0.067, "HSE06": 0.068}, "η": {"r²SCAN": 0.39, "LAK": 0.38, "HSE06": 0.4}}, {"nucleus": "¹⁷O of atom 115", "is": "the most changed O within 4 Å", "neighbours_(and_how_many_O_each_metal_has)": "Zn at 1.88 Å (4 O), Zn at 1.92 Å (4 O), In at 2.27 Å (6 O), Zn at 2.47 Å (4 O)", "from_the_defect_Å": 2.57, "in_the_perfect_film": "Zn at 1.94 Å (4 O), Zn at 1.99 Å (4 O), Zn at 2.01 Å (4 O), Zn at 2.02 Å (4 O)", "moved_from_there_Å": 1.63, "in_the_perfect_film_in_r²SCAN": {"C_Q_MHz": 2.67, "η": 0.8}, "C_Q_MHz": {"r²SCAN": -1.09, "LAK": -1.06, "HSE06": -1.09}, "η": {"r²SCAN": 0.34, "LAK": 0.41, "HSE06": 0.47}}, {"nucleus": "⁶⁷Zn of atom 27", "is": "the nearest metal to an H on metal", "neighbours": "O at 1.91 and 1.93 Å; H at 1.64 Å; nearest metal Zn at 2.57 Å", "from_the_defect_Å": 1.64, "in_the_perfect_film": "O at 1.88, 1.97, 2.01 and 2.07 Å; nearest metal Zn at 2.70 Å", "moved_from_there_Å": 0.26, "in_the_perfect_film_in_r²SCAN": {"C_Q_MHz": 21.1, "η": 0.85}, "C_Q_MHz": {"r²SCAN": 33.2, "LAK": 33.3, "HSE06": 33.7}, "η": {"r²SCAN": 0.06, "LAK": 0.05, "HSE06": 0.05}}, {"nucleus": "⁶⁷Zn of atom 58", "is": "a metal with a share of the trapped electrons", "neighbours": "O at 1.94 and 2.06 Å; nearest metal Zn at 2.50 Å", "from_the_defect_Å": 1.07, "in_the_perfect_film": "O at 1.90, 1.93, 2.06 and 2.10 Å; nearest metal Zn at 2.68 Å", "moved_from_there_Å": 0.84, "s_electrons_gained_in_r²SCAN": 0.14, "in_the_perfect_film_in_r²SCAN": {"C_Q_MHz": 29.7, "η": 0.3}, "C_Q_MHz": {"r²SCAN": 39.7, "LAK": 40.6, "HSE06": 40.7}, "η": {"r²SCAN": 0.68, "LAK": 0.68, "HSE06": 0.72}}, {"nucleus": "⁶⁷Zn of atom 60", "is": "a metal with a share of the trapped electrons", "neighbours": "O at 1.97, 2.05 and 2.07 Å; nearest metal Zn at 2.50 Å", "from_the_defect_Å": 1.58, "in_the_perfect_film": "O at 1.89, 1.95, 2.02 and 2.05 Å; nearest metal Zn at 2.70 Å", "moved_from_there_Å": 0.37, "s_electrons_gained_in_r²SCAN": 0.04, "in_the_perfect_film_in_r²SCAN": {"C_Q_MHz": -22.0, "η": 0.24}, "C_Q_MHz": {"r²SCAN": -11.6, "LAK": -12.3, "HSE06": -12.7}, "η": {"r²SCAN": 0.07, "LAK": 0.09, "HSE06": 0.05}}], "other_atoms_within_4_Å": {"columns": "the atom (and its neighbours), its distance from the defect in Å, C_Q in MHz in the perfect film in r²SCAN, the same here in r²SCAN, LAK and HSE06, and η here in r²SCAN", "rows": ["Zn 34 (4 O and 1 H, was 4 O) 1.71 10.0 16.7 17.3 17.6 0.82", "O 85 (Zn4) 2.74 -2.13 3.31 3.09 3.43 0.53", "O 117 (GaZn3) 2.79 -1.75 -0.92 -0.91 -1.00 0.74", "O 147 (GaZn3) 2.81 -2.76 -1.88 -1.82 -1.96 0.79", "O 90 (Zn4) 2.82 -0.56 0.83 0.81 0.89 0.95", "Zn 68 (4 O) 2.90 24.6 19.7 20.2 20.2 0.23", "O 101 (GaZn2) 2.91 -4.30 -4.77 -4.51 -4.97 0.34", "O 148 (Zn3) 2.98 4.63 4.38 4.03 4.57 0.72", "O 72 (InZn3) 3.04 -2.56 2.63 2.57 2.66 0.87", "Zn 66 (4 O) 3.17 -20.2 35.5 36.2 36.1 0.48", "Zn 35 (4 O) 3.19 22.5 21.3 21.5 21.8 0.72", "O 95 (Zn4) 3.26 -1.00 -2.16 -2.08 -2.19 0.34", "Zn 59 (4 O) 3.30 -18.2 -12.2 -12.4 -12.8 0.10", "O 87 (InZn3) 3.44 2.13 2.64 2.54 2.74 0.47", "O 76 (Zn3) 3.50 4.28 4.22 4.00 4.36 0.38", "O 75 (Zn4) 3.52 3.03 3.91 3.66 4.05 0.65", "Zn 37 (4 O) 3.56 10.1 -13.2 -13.4 -13.8 0.97", "Zn 62 (4 O) 3.60 -18.0 27.7 28.3 28.2 0.95", "Zn 25 (4 O) 3.63 32.1 -20.5 -20.8 -21.7 0.61", "O 142 (InZn3) 3.65 -3.35 1.68 1.61 1.81 0.48", "In 9 (5 O) 3.66 -258 -240 -239 -255 0.54", "O 128 (GaZn2) 3.68 4.51 5.13 4.96 5.24 0.44", "Zn 26 (4 O) 3.69 -21.4 -22.9 -23.1 -24.5 0.31", "O 111 (Zn3) 3.73 3.95 4.19 3.94 4.30 0.34", "O 109 (InZn3) 3.79 0.83 -1.24 -1.09 -1.39 0.52", "Zn 38 (4 O) 3.89 34.2 34.5 35.1 35.1 0.46", "Zn 28 (4 O) 3.91 -30.7 -29.5 -29.9 -30.9 0.97", "O 120 (Zn4, was Zn3) 3.91 3.21 1.34 1.25 1.39 0.61"]}, "run_times": ["r²SCAN ground state, with core levels and field gradients, in VASP, 2 runs (156 atoms): 611 to 633 s each on 16 vCPUs (AMD EPYC).", "LAK ground state, with core levels and field gradients, in VASP (156 atoms): 877 s on 16 vCPUs (AMD EPYC).", "HSE06 ground state, with core levels and field gradients, in VASP (156 atoms): 2,764 s on 16 vCPUs (Intel Xeon)."]}